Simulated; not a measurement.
{"formula": "FrCeS2", "space_group": "R-3m", "property": "orbital make-up of the electronic states", "method": {"name": "r²SCAN+rVV10, with Löwdin's projections of the states", "program": "our DFT code", "known_error": "In our tests on 61 crystals, our DFT code and VASP agreed within 0.05 eV on a centre and 1 point on a share nine times in ten, but another choice of orbitals often changes a share by 10 to 60% of itself, and typically moves a centre by 0.1 eV, or by 0.3 for an early metal's d and 0.7 for a metal's p."}, "notes": ["Our DFT code projects the states on free atoms' orbitals, made orthogonal by Löwdin's method, and our own script averages over energy, so counts and shares are approximate.", "A shell's centre is the mean energy of the middle 80% of its filled states, over all its element's atoms, and its marks are the means around their 10% and 90% points. Its count includes its share of the bonds, so a formally empty shell has one too.", "Energies are from the valence-band top, and states are counted down to −12 eV, or −17 for Ce 5d and S 3p. A shell may have gaps between its marks, so its centre is a mean and needn't be a level. Weight in a distant band can pull a mark far out, and the centre too.", "The shares of the highest filled and the lowest empty state are means over any states that are degenerate with them. Those within 0.3 eV can differ, since a flatter band nearby can outweigh that state.", "The rest of the states lies in shells that aren't named, such as most elements' outer s, or in no orbital, as between the atoms. Most metals' empty p shells aren't projected on, so their neighbours' counts and shares take in part of that weight.", "The d shell of Ce is wide enough to take in part of the neighbours' states, so its weight in the filled states can be too high.", "These states are calculated without spin–orbit coupling, which would split Ce 4f.", "The remaining notes are on the crystal's structure and ground state.", "Nearly all the compounds of Fr from which the hull is built are copies of like elements' compounds, so a missing competing phase is likelier than usual.", "r²SCAN leaves the 4f electron of trivalent Ce at the Fermi level, which can make an insulator a metal. A partly filled 4f shell has several states in r²SCAN, and a calculation can end in one that is up to 0.1 eV per atom above the lowest.", "Beside the open 4f shell of trivalent Ce, Eu or Yb, the gap in r²SCAN+rVV10 usually opens at the 4f levels, and was 4 to 8 times too narrow in our tests on five oxides.", "r²SCAN+rVV10 can choose the wrong magnetic order, or give one to a crystal that really has none."], "caution": "The crystal's structure or ground state is in some doubt; see the notes after the results.", "structure": {"cell": {"a": 4.27, "c": 24.544}, "sites": [["Fr", "3a", 0, 0, 0], ["Ce", "3b", 0, 0, 0.5], ["S", "6c", 0, 0, 0.2277]], "relaxed_in": "r²SCAN+rVV10", "starting_structure": "a guess, made by putting other elements into another crystal's structure, with its cell estimated from like compounds, by learned potentials and a fit to DFT's volumes"}, "values": {"filled_shells": {"Ce 5d": {"electrons_per_atom": 1.7, "centre_eV": null, "lower_mark_eV": null, "upper_mark_eV": -2.7}, "Ce 4f": {"electrons_per_atom": 1.2, "centre_eV": -0.31, "lower_mark_eV": -2.4, "upper_mark_eV": 0.0}, "S 3p": {"electrons_per_atom": 4.9, "centre_eV": -2.97, "lower_mark_eV": -3.8, "upper_mark_eV": -2.3}}, "shares_within_0.3_eV_of_the_valence_band_top_percent": {"Ce 4f": 99, "Ce 5d": 1}, "shares_within_0.3_eV_of_the_conduction_band_bottom_percent": {"Ce 4f": 67, "Ce 5d": 21, "S 3p": 2, "the rest": 11}, "shares_of_the_highest_filled_state_percent": {"Ce 4f": 100}, "shares_of_the_lowest_empty_state_percent": {"Ce 5d": 60, "S 3p": 5, "the rest": 35}, "other_spins_edge_below_the_valence_band_top_eV": 2.04, "other_spins_edge_above_the_conduction_band_bottom_eV": 0.12, "top_and_bottom_have_opposite_spins": false}, "ground_state": {"method": "r²SCAN+rVV10", "program": "our DFT code", "energy_above_hull_meV_per_atom": 0, "magnetic_order": "ferromagnetic", "kind_of_order_is_decided_in_this_method": false}, "notes_on_the_results": {"notes": ["Part of Ce 5d lies far down, among the s bands, which pull its lower mark down to −12.6 eV, and can pull its centre too, which comes out at −4.31 eV, so neither is given as a value.", "The remaining notes are on the crystal's structure and ground state.", "The magnetic order is undecided, since the lowest states are too close to rank with confidence.", "The gap depends on the order: in r²SCAN+rVV10 and on the same k-points, another state, with opposed spins and no net moment, has a gap that is 0.07 eV wider."]}, "run_times": {"this_property": ["Our DFT code, r²SCAN+rVV10 single point with density of states (4 atoms, 8×8×8 k-mesh, 15×15×15 k-mesh for the density of states, spin-polarised): 49 s on 16 vCPUs (Intel Xeon)."]}}